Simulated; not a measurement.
{"formula": "MgGaF5", "space_group": "C222_1", "property": "Pockels effect", "method": {"name": "r²SCAN perturbation theory for χ⁽²⁾, the Raman tensors, the Born charges and the vibrations at Γ, in a clamped cell at 0 K and at low optical frequency", "program": "The DFT code, with our own scripts for combining those by Veithen, Gonze and Ghosez's formula", "known_error": "In our tests on ten bulk crystals with gaps over 1.5 eV in r²SCAN, a main entry was typically 16% from the measured one and 0.6 to 1.3 times it, but three or four times off against films of AlN and GaN, and other entries were rougher."}, "notes": ["r is in Voigt's notation, with x, y and z along a, b and c. Symmetry gives the entries that aren't listed, and all change sign in the inverted crystal.", "Each largest value is over all polarisations of the light and directions of the field. The field's sense, which isn't given, is the one that makes r positive, and its parts' signs follow that.", "A field E changes the refractive index n by −n³rE/2.", "A direction in square brackets is a lattice vector's.", "The remaining notes are on the crystal's structure and ground state.", "The gap of a halide in r²SCAN is typically 25 to 35% too narrow, by our tests."], "values": {"largest_r_pm_per_V": 0.56, "largest_n3r_pm_per_V": 1.73, "largest_n3r_over_the_permittivity_along_the_field_pm_per_V": 0.27, "of_the_largest_r": {"light_polarised": "along [101]", "field": "along b", "electrons_part_pm_per_V": 0.02, "ions_part_pm_per_V": 0.54, "clamped_permittivity_along_the_field": 6.42, "vibrations_that_give_most": [{"frequency_cm-1": 239, "part_pm_per_V": 0.23, "kinetic_energy": "54% on F and 45% on Ga"}, {"frequency_cm-1": 155, "part_pm_per_V": 0.19, "kinetic_energy": "97% on F"}, {"frequency_cm-1": 407, "part_pm_per_V": 0.08, "kinetic_energy": "65% on F and 35% on Mg"}]}, "r_pm_per_V": {"r52": 0.56, "r63": 0.3, "r41": -0.16}, "electrons_parts_pm_per_V": {"r52": 0.02, "r63": 0.02, "r41": 0.02}, "ions_parts_pm_per_V": {"r52": 0.54, "r63": 0.27, "r41": -0.18}, "refractive_indices_for_light_polarised": {"along a": 1.448, "along b": 1.468, "along c": 1.46}}, "structure": {"cell": {"a": 4.744, "b": 14.141, "c": 4.575}, "sites": [["Mg", "4b", 0, 0.1887, 0.25], ["Ga", "4b", 0, 0.4083, 0.25], ["F", "4a", 0.6626, 0, 0], ["F", "8c", 0.1716, 0.3026, 0.0338], ["F", "8c", 0.1953, 0.1018, 0.9973]], "relaxed_in": "r²SCAN", "starting_structure": "a calculated one, made by putting other elements into a structure from the Materials Project or the Crystallography Open Database and relaxing it with the learned potential PET-OMat"}, "ground_state": {"method": "r²SCAN", "program": "dft", "energy_above_hull_meV_per_atom": 17, "magnetic_order": "none"}, "notes_on_the_results": {"notes": ["The electrons' response keeps r²SCAN's own gap, which is about 6.8 eV on its k-mesh, though a mesh can miss the band edges. The cell is clamped, as above its acoustic resonances, so the part that a piezoelectric strain adds is left out.", "The product n³r is largest for about the same light and field as r.", "The ratio of n³r to the clamped permittivity along the field is largest for about the same light and field as r."]}, "run_times": {"this_property": ["r²SCAN DFPT Raman tensors and χ⁽²⁾ with their ground state (14 atoms, 24 k-points, 5×5×5 k-mesh for the density and further k-points of its own for the field's response): 66 s on 16 vCPUs (Intel Xeon).", "r²SCAN DFPT Γ-point phonons, permittivity and Born charges with their ground state (14 atoms, 75 k-points, further k-points of its own for the field's response): 27 s on 16 vCPUs (AMD EPYC).", "Together these used 25 vCPU-minutes."]}}